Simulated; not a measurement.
{"formula": "NaLi2AsO4", "space_group": "Pmn2_1", "property": "Seebeck coefficient against doping and temperature", "of": {"carriers": "holes"}, "method": {"name": "Boltzmann equation at a constant relaxation time, on r²SCAN's bands with spin–orbit coupling", "program": "The DFT code and BoltzTraP2 26.3.1", "known_error": "In our only tests with gaps over 1 eV in r²SCAN, on three oxides and TiCoSb, whose gaps reach 2.2 eV, it fell short of all 14 measured coefficients, typically by a third."}, "notes": ["BoltzTraP2 interpolated the bands from 116 k-points that symmetry leaves distinct, and misses further points near the edges by about 1 meV.", "Each mass is that of one parabolic band with as many holes and the same conductivity or Seebeck coefficient.", "The values without an axis are for grains of all orientations side by side.", "While one sign of carrier conducts, the coefficient depends on how the relaxation time changes with energy, and not on its length. The second set of values has scattering in proportion to the density of states, which in doped crystals missed measurements by more, nearly always falling short, and sometimes had the wrong sign.", "Doping only moves the Fermi level in the static crystal's bands, which is crude at 10²¹ per cm³. Phonon drag and polarons are left out, and whether the crystal can be so doped or so heated isn't calculated.", "The remaining notes are on the crystal's structure and ground state.", "The gap in r²SCAN is typically 20 to 30% too narrow, by our tests."], "caution": "Some of these results are doubtful; see the notes after them.", "structure": {"cell": {"a": 6.999, "b": 5.174, "c": 5.025}, "sites": [["Na", "2a", 0, 0.2149, 0], ["Li", "4b", 0.2497, 0.3209, 0.4847], ["As", "2a", 0, 0.8105, 0.4751], ["O", "2a", 0, 0.1332, 0.5384], ["O", "2a", 0, 0.7691, 0.1399], ["O", "4b", 0.1977, 0.6722, 0.6044]], "relaxed_in": "r²SCAN", "starting_structure": "a calculated one from the Materials Project"}, "values": {"net_doping_per_cm3": [1e+18, 1e+19, 1e+20, 1e+21], "seebeck_coefficient_microvolt_per_K": {"300 K": [732, 534, 341, 174], "600 K": [852, 654, 456, 264], "900 K": [900, 702, 504, 307]}, "seebeck_coefficient_with_scattering_by_density_of_states_microvolt_per_K": {"300 K": [614, 416, 222, 56], "600 K": [751, 553, 355, 167], "900 K": [827, 629, 431, 239]}, "seebeck_coefficient_by_axis_microvolt_per_K": {"a": {"300 K": [728, 530, 337, 172], "600 K": [839, 641, 443, 250], "900 K": [880, 682, 483, 286]}, "b": {"300 K": [724, 527, 333, 163], "600 K": [847, 649, 451, 259], "900 K": [897, 699, 501, 305]}, "c": {"300 K": [756, 558, 365, 198], "600 K": [880, 681, 483, 290], "900 K": [927, 729, 530, 334]}}, "conductivity_over_relaxation_time_1e18_per_ohm_m_s": {"300 K": [0.0046, 0.046, 0.44, 3.6], "600 K": [0.0024, 0.024, 0.23, 2.2], "900 K": [0.0017, 0.017, 0.17, 1.6]}, "conductivity_over_relaxation_time_by_axis_1e18_per_ohm_m_s": {"a": {"300 K": [0.0049, 0.049, 0.48, 3.8], "600 K": [0.0024, 0.024, 0.24, 2.2], "900 K": [0.0016, 0.016, 0.16, 1.5]}, "b": {"300 K": [0.0061, 0.061, 0.59, 4.6], "600 K": [0.0029, 0.029, 0.29, 2.7], "900 K": [0.0021, 0.021, 0.2, 2.0]}, "c": {"300 K": [0.0028, 0.028, 0.27, 2.4], "600 K": [0.0018, 0.018, 0.18, 1.7], "900 K": [0.0014, 0.014, 0.14, 1.4]}}, "fermi_level_below_the_valence_band_top_eV": {"300 K": [-0.15, -0.09, -0.03, 0.04], "600 K": [-0.39, -0.27, -0.15, -0.03], "900 K": [-0.65, -0.47, -0.29, -0.11]}, "conductivity_mass_in_electron_masses": {"300 K": [6.1, 6.1, 6.3, 7.9], "600 K": [12, 12, 12, 13], "900 K": [17, 17, 17, 17]}, "seebeck_mass_in_electron_masses": {"300 K": [6.3, 6.4, 6.5, 7.6], "600 K": [8.1, 8.1, 8.1, 8.2], "900 K": [7.8, 7.8, 7.8, 7.7]}, "highest_power_factor_over_relaxation_time_1e10_W_per_m_K2_s": {"300 K": 11, "600 K": 15, "900 K": 15}, "doping_at_that_power_factor_per_cm3": {"300 K": 1e+21, "600 K": 1e+21, "900 K": 1e+21}, "seebeck_coefficient_at_that_power_factor_microvolt_per_K": {"300 K": 174, "600 K": 264, "900 K": 307}, "gap_of_these_bands_eV": 4.94}, "ground_state": {"method": "r²SCAN", "program": "dft", "energy_above_hull_meV_per_atom": 0, "magnetic_order": "none"}, "notes_on_the_results": {"notes": ["The holes are so heavy that they may hop rather than move in bands, which the calculation assumes.", "The bands have a gap of 4.94 eV, against a gap of 4.94 eV without spin–orbit coupling.", "Within 0.3 eV of their top, the valence bands have maxima at the zone-boundary point k = (0, 0.5, 0) (one valley), at the zone-boundary point k = (0.5, 0.5, 0.5) (one valley, 0.05 eV lower), at a point near k = (0, 0.5, 0.31) (2 valleys, in one spin–orbit branch, 0.16 eV lower), at the zone-boundary point k = (0, 0.5, 0.5) (one valley, in one spin–orbit branch, 0.16 eV lower) and further off at other points. Here k is in the reciprocal axes of the conventional cell. Valleys with a barrier of under 15 meV between them count as one. Where the coupling parts the spins, a valley that is named for a point may lie beside it.", "The highest power factor is sought among the dopings of 10¹⁷ to 10²¹ per cm³ that give the coefficient the carriers' own sign, and leave the Fermi level within 0.5 eV of the gap. At 300, 600 and 900 K it is still rising at one of those limits."]}, "run_times": {"this_property": ["r²SCAN+SOC single point with band energies, 3 runs (16 atoms, 72 k-points): from 12 s (bands at 29 k-points) to 21 s (bands at 82 k-points) on 16 vCPUs (AMD EPYC), summing to 54 s.", "BoltzTraP2, band interpolation and Boltzmann transport (16 atoms, 26 bands, 116 irreducible k-points): 6 s on 4 vCPUs (AMD EPYC).", "BoltzTraP2, band interpolation and search for valleys (16 atoms, 26 bands, 116 irreducible k-points): 2 s on 4 vCPUs (AMD EPYC).", "Together these used 15 vCPU-minutes."]}}